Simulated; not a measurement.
{"property": "energy of a planar fault in a random alloy", "host": "GaN", "host_structure": "wurtzite", "alloy": "Ga(1−x)In(x)N at x = 0.5", "fault": "I2 stacking fault on (0 0 0 1)", "series": ["The I2 stacking fault on (0 0 0 1) in wurtzite Ga(1−x)In(x)N"], "definition": "The energy is the excess over the same cell before it slips, for each unit of area. It's the mean over six planes, each slipped in turn in its three directions, with no atoms changing places, and so with no segregation. The alloy is taken as random, in the host's structure, and needn't be stable so.", "method": "r²SCAN, with plane waves and PAW, in a leaning periodic cell of 144 atoms with no vacuum, and one fault in its 16 Å. The cell is a special quasirandom one of our own making, with as many guests in each plane, annealed so that their pairs, and the changes in those on slipping, are near a random alloy's. Its volume and c/a and atoms were relaxed. After each slip the atoms and the cell's height relaxed again. The plane waves faded out smoothly about a cutoff of 510 eV, with Gaussian smearing of 0.02 eV, and energies are taken to zero width. It was relaxed on 2×2×1 k-points, and its energy is on 3×3×2. The DFT code's search for lower electronic states ran on each final structure, and included magnetic ones. HSE06 and PBEsol repeated every slip as single points on r²SCAN's structures, at 480 and 480 eV. The structures were scaled by 1.000 for PBEsol, which brings the pure host to that functional's own volume. HSE06 took the coarser mesh, and its energies add r²SCAN's change from that to the finer one. There is no spin–orbit coupling, and no vibration or temperature. r²SCAN took 3 such cells, from different seeds, and the energy is their mean. The other methods took the first alone, and add r²SCAN's change from that to the mean. The details below are the first's.", "known_errors": "The changes from the pure host missed their check against six measured alloys, of Cu, Ag, Ni and Ge. All fell, as measured, but five fell too far, and the median error was 91% (19 mJ/m²). In Cu that can take the energy below zero, where the measured ones stay positive. The one semiconductor was GeSi, whose measured change is within its own error. Real alloys needn't be random. Denser k-meshes moved three metallic alloys' energies by about 2 mJ/m² or less, which is up to a third of a small one. Six pure metals in this short cell were within 3 mJ/m² of their own records, which is 16% for Ag. Dilute cells from different seeds can be alike, and then understate the error.", "by_cell_r2SCAN_mJ_per_m2": [83.0, 76.3, 78.2], "by_slip_mJ_per_m2": {"r2SCAN": [86.8, 94.6, 103, 86.9, 87.0, 91.8, 80.1, 85.9, 77.3, 92.3, 90.5, 75.3, 65.8, 80.1, 65.2, 89.6, 71.5, 71.3], "HSE06": [102, 110, 117, 102, 102, 107, 95.7, 101, 93.0, 108, 106, 91.3, 81.6, 95.1, 81.1, 104, 87.0, 86.7], "PBEsol": [71.7, 78.7, 86.7, 72.4, 72.1, 76.8, 66.3, 71.8, 63.8, 78.2, 76.9, 62.4, 54.0, 66.9, 53.0, 75.4, 59.0, 58.7]}, "standard_deviation_of_single_slips_r2SCAN_mJ_per_m2": 10.4, "at_the_fault_r2SCAN": {"on_the_coarser_mesh_mJ_per_m2": 88.1, "expansion_along_the_normal_ang": 0.026, "bonds_across_a_plane": {"Ga–N": {"count": 18.0, "mean_ang": 1.971}, "In–N": {"count": 18.0, "mean_ang": 2.146}}}, "before_the_slip_r2SCAN": {"a_ang": 3.363, "c_ang": 5.445, "a_over_the_host's": 1.0562, "bonds_in_the_cell": {"Ga–N": {"count": 144.0, "mean_ang": 1.97}, "In–N": {"count": 144.0, "mean_ang": 2.146}}, "mean_bader_charges_e": {"In": 1.56, "Ga": 1.65, "N": -1.61}, "cell_ang": [[10.088, -5.824, 0.0], [0.0, 11.648, 0.0], [0.0, 0.0, 16.336]], "atoms_ang": ["In 1.699 0.949 0.374", "Ga 3.479 3.886 0.327", "Ga 5.054 0.926 0.331", "Ga 6.690 3.815 0.325", "Ga 8.353 0.966 0.362", "Ga -0.069 9.646 0.347", "In 1.741 6.838 0.253", "Ga 3.404 -1.953 0.354", "In 5.079 6.766 0.340", "In 6.697 -1.887 0.304", "In 8.369 -4.888 0.371", "In 0.002 3.953 0.316", "N 1.508 1.090 2.522", "N 3.503 3.984 2.310", "N 5.033 0.753 2.281", "N 6.598 3.930 2.264", "N 8.392 0.762 2.319", "N -0.077 9.707 2.284", "N 1.870 6.857 2.382", "N 3.538 -2.035 2.368", "N 5.122 6.818 2.534", "N 6.735 -1.970 2.479", "N 8.352 -4.680 2.503", "N -0.110 3.858 2.471", "In 3.411 1.942 3.024", "Ga 5.089 4.886 3.015", "In 6.695 1.908 3.010", "In 8.321 4.909 3.082", "In 0.014 7.705 2.998", "In 1.702 -1.007 2.987", "Ga 3.442 7.743 3.054", "Ga 5.118 -1.026 3.048", "Ga 6.737 -3.818 3.135", "Ga 8.372 -1.047 3.078", "Ga -0.107 2.015 3.122", "In 1.692 4.855 3.105", "N 3.509 1.853 5.184", "N 5.185 4.777 4.964", "N 6.674 2.045 5.170", "N 8.257 4.949 5.230", "N 0.052 7.697 5.128", "N 1.641 -0.987 5.125", "N 3.251 7.653 5.016", "N 5.231 -0.888 5.043", "N 6.822 -3.783 5.107", "N 8.407 -1.072 5.043", "N -0.154 2.028 5.097", "N 1.536 4.871 5.286", "In 1.618 1.027 5.761", "In 3.424 3.911 5.780", "Ga 5.145 0.983 5.781", "Ga 6.703 3.902 5.822", "In 8.378 0.914 5.825", "In -0.087 9.687 5.868", "Ga 1.629 6.805 5.778", "In 3.441 -1.949 5.687", "In 5.085 6.770 5.711", "Ga 6.796 -1.923 5.716", "Ga 8.379 -4.807 5.793", "Ga -0.115 3.863 5.797", "N 1.552 1.078 7.922", "N 3.513 4.031 7.911", "N 5.234 1.061 7.754", "N 6.728 3.898 7.828", "N 8.378 0.949 7.975", "N -0.188 9.618 8.028", "N 1.514 6.920 7.745", "N 3.404 -1.930 7.803", "N 5.087 6.678 7.847", "N 6.861 -1.894 7.677", "N 8.501 -4.953 7.766", "N -0.188 3.807 7.799", "In 3.426 1.979 8.461", "Ga 5.142 4.878 8.535", "Ga 6.789 2.015 8.496", "Ga 8.331 4.864 8.499", "Ga -0.096 7.723 8.532", "In 1.644 -0.994 8.516", "In 3.355 7.720 8.536", "In 5.142 -0.950 8.501", "In 6.787 -3.871 8.513", "Ga 8.356 -0.961 8.494", "Ga -0.100 1.933 8.487", "In 1.599 4.869 8.396", "N 3.409 1.941 10.588", "N 5.194 4.990 10.504", "N 6.827 2.076 10.485", "N 8.262 4.966 10.490", "N -0.114 7.636 10.490", "N 1.846 -1.135 10.655", "N 3.519 7.774 10.682", "N 5.083 -1.129 10.642", "N 6.713 -3.830 10.679", "N 8.191 -0.919 10.476", "N -0.186 1.870 10.470", "N 1.648 4.853 10.523", "In 1.646 0.935 11.191", "In 3.439 3.967 11.212", "In 5.142 0.925 11.240", "Ga 6.713 3.948 11.164", "Ga 8.342 0.953 11.120", "In -0.081 9.682 11.136", "In 1.700 6.819 11.304", "Ga 3.476 -2.016 11.287", "Ga 5.123 6.819 11.275", "Ga 6.708 -1.961 11.289", "Ga 8.303 -4.841 11.184", "In -0.114 3.915 11.207", "N 1.672 0.959 13.331", "N 3.382 4.036 13.360", "N 5.042 0.789 13.361", "N 6.544 3.913 13.138", "N 8.367 0.842 13.093", "N -0.044 9.681 13.271", "N 1.848 6.770 13.464", "N 3.537 -2.058 13.254", "N 5.081 6.786 13.280", "N 6.750 -1.939 13.292", "N 8.256 -4.768 13.141", "N 0.024 4.099 13.373", "In 3.402 1.987 14.008", "Ga 5.036 4.902 13.930", "In 6.727 1.922 13.974", "In 8.305 4.883 13.927", "In -0.040 7.678 13.966", "In 1.755 -1.074 13.983", "Ga 3.488 7.759 13.939", "Ga 5.067 -1.046 13.958", "Ga 6.690 -3.847 13.857", "Ga 8.375 -0.935 13.899", "In -0.075 2.012 13.896", "Ga 1.755 4.886 13.998", "N 3.504 1.995 16.169", "N 5.106 4.732 15.914", "N 6.709 1.906 16.153", "N 8.359 4.691 16.080", "N -0.151 7.777 16.122", "N 1.663 -1.157 16.168", "N 3.447 7.916 15.897", "N 4.899 -0.901 15.937", "N 6.738 -3.857 15.806", "N 8.386 -0.791 15.861", "N -0.014 1.939 16.000", "N 1.871 4.777 15.958"]}, "run_times": ["r²SCAN relaxation of the perfect crystal, in the DFT code (4 atoms): 12 s on 8 vCPUs (AMD EPYC).", "r²SCAN relaxation and single point of the perfect alloy, in the DFT code, 3 runs (144 atoms): 403 to 527 s each on 16 vCPUs (AMD EPYC).", "r²SCAN relaxation and single point of the alloy, slipped on one plane, in the DFT code, 54 runs (144 atoms): 365 to 678 s each on 16 vCPUs (AMD EPYC).", "HSE06 single points on r²SCAN's structures, in the DFT code (144 atoms): 229 s on one H100.", "PBEsol search for the perfect crystal's volume, in the DFT code (4 atoms): 4 s on 8 vCPUs (AMD EPYC).", "PBEsol single points on r²SCAN's structures, in the DFT code, 19 runs (144 atoms): 163 to 208 s each on 16 vCPUs (AMD EPYC)."]}